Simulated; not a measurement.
{"film": "amorphous In–Ga–Zn oxide (In:Ga:Zn = 5:1:3)", "defect": "one added H", "method": "Plane-wave PAW DFT in VASP 6.6.1, with the potentials In_d, Ga_d_GW, Zn, O and H, at 450 eV, in a periodic amorphous cell of about 72 metal atoms, made self-consistent at the one k-point (¼, ¼, ¼). Each run begins with a rough one in PBEsol, which in a charged cell gives a BRMIX warning, as it starts from neutral atoms. Every run is a single point at a structure that r²SCAN relaxed in our DFT code, in a cell that a learned potential had quenched. A defect's structure is a minimum from a search about one site. It needn't be the lowest there, nor its charge the stable one. The cell has one defect for about 100 O, and a uniform background cancels any charge. Its O are matched to the perfect film's by the least movement, which also names any vacant site, and a distance from the defect is from the nearest of that site and its H. r²SCAN and LAK are meta-GGAs, and HSE06 is a screened hybrid. A quadrupole coupling, as NMR sees it, is C_Q = eQV_zz/h, where V_zz is the largest principal value in size of the electric field gradient at the nucleus, with the atoms at rest and no spin. η is that tensor's asymmetry, from 0 to 1, and near 1 the sign of C_Q means little. Q is 2.85783 for ²H, −25.58 for ¹⁷O, 772 for ¹¹⁵In, 107 for ⁷¹Ga and 122 for ⁶⁷Zn, in mb (Pyykkö, Mol. Phys. 116, 1328, 2018), the last good to 8%. The cores are frozen, so their polarisation is left out. The atoms described are any H, any hydroxyl's O, the nearest metal to any H on metal and, where electrons are trapped, the nearby metal or pair of metals whose spheres gain most s electrons in r²SCAN. Beside an H, those must also match the metals that hold the electrons in our DFT code. If that leaves no O or no metal, the most changed one is added, which is that within 4 Å whose 1s level the defect moves most, up or down. In, Ga and Zn count as bonded to O within 2.65, 2.35 and 2.5 Å, and to H within 2.45, 2.2 and 2.25, and H to O within 1.3.", "film's_making": "The film is modelled by 6 cubic, periodic and stoichiometric cells of 168 atoms, with no surface and no hydrogen of their own. A learned potential cooled each from a melt, at 10 K/ps from 1,900 to 700 K, at no pressure. 2 more of this film's cells were dropped for beginning to crystallise. r²SCAN relaxed the cells to zero pressure, though a cube keeps a shear stress of about 1 GPa, and aged them: it put a vacancy (neutral, and +2) or a proton at each O, or a hydride beside each metal atom, relaxed, undid that and relaxed again, and kept any form that was over 0.04 eV lower with no O–O or metal–metal bond. A wider search can still find lower ones. A sputtered or ALD film isn't made so, and its structure may differ.", "known_errors": "Against PySCF's r²SCAN with all electrons in 11 small molecules, the gradients at In, Ga and Zn were on average 10 to 12% too small with the usual potentials, and 2 to 4% with semicore ones, which free the next s and p shells. With either they were about 4% too small at O, and 3% too large at H. In four cells of amorphous InGaZnO₄, semicore potentials raised In's by 10%, Ga's by 9% and Zn's by 4%. No value here is corrected for that. In five defects' cells with the usual potentials, a cutoff of 600 eV or four k-points moved an element's in r²SCAN by under 1% on average. No larger cell was tried, and no second code has repeated a film.", "lab_check": "Against seven measured couplings of Zn, Ga and O in crystalline oxides and hydroxides, r²SCAN's median miss was 20%, which misses our bar of 15%, LAK's 20% and HSE06's 18%. r²SCAN's were 20 to 26% too small at three Ga, 43% at the one Zn, and up to 17% too large at three O. With semicore potentials, which we tried afterwards, its median miss was 18%. We found none at In or H, or in a film.", "series": "Quadrupole couplings: added H atoms in amorphous In–Ga–Zn oxide (In:Ga:Zn = 5:1:3)", "cell": {"name": "cell 3, site 164", "atoms_with_no_defect": "In40 Ga8 Zn24 O96", "side_Å": 12.96, "film's_density_g/cm³": 6.31}, "charge": "+1", "hydrogen_is": "a hydroxyl", "atoms_within_4_Å_of_the_defect_or_described_below,_by_their_numbers_in_this_cell,_xyz_in_Å": "H 168: 0.00 0.00 0.00; O 131: 0.51 -0.85 0.12; O 155: -1.09 1.19 0.25; Zn 65: -1.61 0.30 -1.61; In 29: -1.14 -1.99 1.14; O 101: -2.37 -1.16 -0.28; In 21: 2.16 -0.46 1.53; O 113: -0.03 1.34 -2.38; In 7: -1.09 1.13 2.36; In 28: -0.31 2.78 -0.72; O 84: 1.03 1.21 2.46; In 17: 1.46 -2.62 -1.14; O 104: -0.81 -0.97 2.96; O 164: 3.08 -1.60 -0.10; Zn 69: 1.55 0.33 -3.11; O 111: -0.13 -3.55 0.10; O 140: 3.28 1.20 0.96; O 72: 1.72 -2.51 2.04; O 139: 1.65 3.34 -0.23; Zn 51: 2.12 2.61 1.64; O 85: -2.03 -0.99 -3.09; In 26: -3.80 0.31 0.37; Zn 62: 3.03 2.20 -0.85; O 102: -3.13 0.75 2.26; O 166: 2.48 -1.48 -2.67; O 135: -3.43 1.27 -1.56", "nuclei": [{"nucleus": "²H of atom 168", "is": "a hydroxyl's H", "neighbours_(and_how_many_O_each_metal_has)": "nearest O at 1.000 and 1.63 Å; its O has In at 2.21 Å (6 O), In at 2.25 Å (5 O), In at 2.37 Å (6 O)", "C_Q_MHz": {"r²SCAN": 0.193, "LAK": 0.19, "HSE06": 0.193}, "η": {"r²SCAN": 0.05, "LAK": 0.05, "HSE06": 0.05}}, {"nucleus": "¹⁷O of atom 131", "is": "a hydroxyl's O", "neighbours_(and_how_many_O_each_metal_has)": "In at 2.21 Å (6 O), In at 2.25 Å (5 O), In at 2.37 Å (6 O); H at 1.000 Å", "from_the_defect_Å": 1.0, "in_the_perfect_film": "Zn at 1.99 Å (5 O), In at 2.16 Å (5 O), In at 2.18 Å (6 O), In at 2.28 Å (5 O)", "moved_from_there_Å": 0.32, "in_the_perfect_film_in_r²SCAN": {"C_Q_MHz": -2.76, "η": 0.32}, "C_Q_MHz": {"r²SCAN": -4.01, "LAK": -4.28, "HSE06": -4.05}, "η": {"r²SCAN": 0.26, "LAK": 0.25, "HSE06": 0.26}}, {"nucleus": "¹¹⁵In of atom 26", "is": "the most changed metal within 4 Å", "neighbours": "O at 2.06, 2.15, 2.18, 2.20 and 2.23 Å; nearest metal Zn at 2.95 Å", "from_the_defect_Å": 3.83, "in_the_perfect_film": "O at 2.07, 2.13, 2.20, 2.27, 2.29 and 2.31 Å; nearest metal Zn at 2.98 Å", "moved_from_there_Å": 0.34, "in_the_perfect_film_in_r²SCAN": {"C_Q_MHz": 255, "η": 0.66}, "C_Q_MHz": {"r²SCAN": 313, "LAK": 308, "HSE06": 328}, "η": {"r²SCAN": 0.67, "LAK": 0.68, "HSE06": 0.69}}], "other_atoms_within_4_Å": {"columns": "the atom (and its neighbours), its distance from the defect in Å, C_Q in MHz in the perfect film in r²SCAN, the same here in r²SCAN, LAK and HSE06, and η here in r²SCAN", "rows": ["O 155 (In2Zn, was In3Zn) 1.63 3.21 3.26 2.93 3.51 0.90", "Zn 65 (5 O) 2.30 16.8 17.6 18.0 17.7 0.11", "In 29 (5 O) 2.57 -84 -79 -80 -86 0.88", "O 101 (In2Zn2) 2.65 -2.53 2.66 2.53 2.82 0.92", "In 21 (6 O, was 5 O) 2.69 233 222 221 235 1.00", "O 113 (InZn3) 2.74 2.14 -1.90 -1.80 -1.97 0.52", "In 7 (5 O) 2.83 -215 -198 -197 -208 0.77", "In 28 (5 O) 2.89 -173 -191 -189 -201 0.84", "O 84 (In2Zn2) 2.93 1.46 0.98 0.92 1.07 0.88", "In 17 (6 O) 3.21 -81 225 223 237 0.70", "O 104 (In3Zn) 3.22 3.47 3.16 2.94 3.35 0.85", "O 164 (In3Ga) 3.47 -2.33 -1.94 -1.85 -2.02 0.90", "Zn 69 (5 O) 3.49 -10.3 -10.6 -10.8 -10.9 0.74", "O 111 (In4) 3.55 2.50 1.87 1.84 1.94 0.94", "O 140 (In2Zn2) 3.62 2.15 2.26 2.03 2.47 0.35", "O 72 (In3Zn) 3.67 3.65 3.89 3.63 4.11 0.13", "O 139 (InZn3) 3.74 -1.88 -2.09 -1.94 2.16 0.97", "Zn 51 (4 O) 3.74 -25.5 -23.8 24.2 -24.8 1.00", "O 85 (In2Zn2) 3.83 -2.28 2.86 2.67 3.06 0.87", "Zn 62 (4 O) 3.84 24.4 23.1 23.5 -23.7 0.96", "O 102 (In3) 3.93 4.86 5.13 4.66 5.47 0.52", "O 166 (InGaZn2) 3.94 1.98 -2.11 -2.07 2.21 0.96", "O 135 (InZn3, was InZn2) 3.98 -2.12 -1.28 -1.15 -1.31 0.88"]}, "run_times": ["r²SCAN ground state, with core levels and field gradients, in VASP, 2 runs (168 to 169 atoms): 543 to 805 s each on 16 vCPUs (Intel Xeon).", "LAK ground state, with core levels and field gradients, in VASP (169 atoms): 2,947 s on 16 vCPUs (AMD EPYC).", "HSE06 ground state, with core levels and field gradients, in VASP (169 atoms): 2,528 s on 16 vCPUs (Intel Xeon)."]}